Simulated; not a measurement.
{"formula": "ZnP2", "space_group": "P4_32_12", "property": "refractive index and optical absorption", "method": {"name": "r²SCAN by independent particles, moved to HSE06's gap, without excitons, local fields, phonons or spin–orbit coupling", "program": "dft", "known_error": "In our tests on 54 crystals with direct gaps over 1.2 eV, it missed the refractive index measured below the gap by 3% on average, while Abbe numbers were about a quarter too high, and absorption near the edge was often only half the measured."}, "notes": ["The onsets share the error of HSE06's gap. In our tests on 150 semiconductors to which it gave 1 to 4 eV, HSE06 missed the measured gap by 0.3 eV on average, and was up to about 1 eV too narrow in ionic ones.", "The remaining notes are on the crystal's structure and ground state.", "The gap in r²SCAN is typically 20 to 30% too narrow, by our tests."], "values": {"refractive_index_at_long_wavelengths": 2.94, "electronic_permittivity": 8.64, "refractive_index_at_589_nm": 3.24, "refractive_index_at_589_nm_by_polarisation": {"across c": 3.27, "along c": 3.17}, "birefringence_at_long_wavelengths": 0.07, "birefringence_at_589_nm": 0.103, "abbe_number": null, "onset_of_direct_absorption_at_1_per_μm_eV": 2.63, "onset_above_band_gap_eV": 0.48, "onset_of_direct_absorption_at_10_per_μm_eV": 3.02, "direct_absorption_at_589_nm_per_μm": 0, "efficiency_of_an_ideal_solar_cell_0.5_μm_thick_by_direct_absorption_percent": 8.6}, "measured": ["Measured: refractive index 3.28 (single crystal, at 632.8 nm, in the basal plane, 293 K).", "Measured: refractive index 3.115 (single crystal, at 632.8 nm, along c, 293 K)."], "structure": {"cell": {"a": 5.059, "c": 18.43}, "sites": [["Zn", "8b", 0.1373, 0.3456, 0.1991], ["P", "8b", 0.0087, 0.0178, 0.374], ["P", "8b", 0.1808, 0.6967, 0.441]], "relaxed_in": "r²SCAN", "starting_structure": "a measured one from the Crystallography Open Database"}, "ground_state": {"method": "r²SCAN", "program": "dft", "energy_above_hull_meV_per_atom": 0, "magnetic_order": "none"}, "notes_on_the_results": {"notes": ["Every transition is moved up by 0.52 eV, which makes the least direct gap 2.27 eV, as in HSE06. The band gap in HSE06 is 2.15 eV, and without phonons nothing is absorbed between the two.", "The transition across r²SCAN's least direct gap, at Γ, is forbidden or nearly so: its Kane energy 2|p|²/m is under 0.01 eV. The first transition at that point whose mean Kane energy is 1 eV or more lies 0.74 eV higher.", "Direct absorption that is under 1 per μm, but can still matter in a thick piece, begins at the least direct gap of 2.27 eV.", "The polarisations' onsets lie close together: their spread, from where one reaches 1 per μm to where all do, is 0.07 eV.", "Up to 9 eV, the mean ε₂, smoothed, has a peak of 16 at 4.9 eV.", "The mean index rises by 0.3354 from 656 to 486 nm, for an Abbe number of 6.7, which doesn't count, since the crystal absorbs at or near those wavelengths.", "Sunlight (AM1.5G) offers 11.6 mA/cm² above the band gap of 2.15 eV, of which a film 500 nm thick on a mirror, with no reflection at its front, absorbs 5.1. With only the radiative loss of a perfect absorber with that gap, a film's efficiency would be 8.6%."]}, "run_times": {"this_property": ["HSE06 single point with band energies (24 atoms, 36 k-points, bands at 1 k-point): 4.1 min on 16 vCPUs (AMD EPYC).", "r²SCAN single point with independent-particle optics, 2 runs (24 atoms, 32 k-points): 33 s (1 k-point for the optics, 38 empty bands) and 10 min (91 empty bands) on 4 vCPUs (Intel Xeon).", "Together these used 1.8 vCPU-hours."]}}